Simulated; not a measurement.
{"formula": "Y3AsS2", "space_group": "Immm", "property": "relaxed structure and formation energy", "method": {"name": "r²SCAN", "program": "dft", "known_error": "On compounds other than oxides and halides in our tests, it missed measured formation enthalpies by 0.06 eV per atom and volumes by 1.6% on average. Its competing phases and elements may have used one too. Put on one zero, their energies agreed within 0.13 meV per atom in nine of ten, but about one magnetic run in fifty ended in another state."}, "notes": ["A learned potential took the relaxation's first steps, and DFT finished it. No distortion of lower symmetry was looked for, except any that an order of spins or orbitals brings, so the crystal may be unstable against one.", "The hull is built from a list of measured and predicted phases of these elements, in the same method. Most of those were relaxed by a learned potential and then loosely by DFT, which in a few left the potential's cell as it was.", "In our tests the cohesive energies of 22 transition metals missed by 0.4 eV per atom on average, and a compound carries its elements' errors in proportion.", "The states at the Fermi level are averaged over about 0.1 eV.", "A label such as Y1 counts that element's sites, in the structure's order.", "The formation energy is relative to hcp Y (ferromagnetic in r²SCAN, unlike the real metal; the moments lower that metal by about 40 meV per Y atom), black As (not its usual form) and orthorhombic S₈.", "Our list of phases has no other structure of this formula, so none was compared."], "structure": {"cell": {"a": 3.99, "b": 5.634, "c": 11.921}, "sites": [["Y", "2a", 0, 0, 0], ["Y", "4i", 0, 0, 0.3323], ["As", "2d", 0.5, 0, 0.5], ["S", "4j", 0.5, 0, 0.1664]], "relaxed_in": "r²SCAN", "before_relaxation": {"source": "a calculated one from the Alexandria database", "space_group": "Immm", "cell": {"a": 3.993, "b": 5.644, "c": 11.974}, "sites": [["Y", "2a", 0, 0, 0], ["Y", "4i", 0, 0, 0.3316], ["As", "2d", 0.5, 0, 0.5], ["S", "4j", 0.5, 0, 0.1663]]}}, "values": {"formation_energy_eV_per_atom": -2.14, "energy_above_hull_meV_per_atom": 0, "cohesive_energy_eV_per_atom": 5.66, "band_gap_eV": 0.0, "states_at_fermi_level_per_eV_per_atom": 0.38, "unenhanced_sommerfeld_coefficient_mJ_per_K2_per_mol_of_atoms": 0.89, "density_g_per_cm3": 5.03, "volume_Å3_per_atom": 22.33, "magnetic_order": "none", "dimensions_of_bonding": 3, "is_polar": false, "nearest_neighbours_Å": {"Y–S": 2.81, "Y–As": 2.82}, "neighbours": {"Y1": "4 S at 2.81 Å and 2 As at 2.82 Å [YS₄As₂ octahedron]", "Y2": "4 S (2 at 2.81 and 2 at 2.82 Å) and 2 As at 2.82 Å [YS₄As₂ octahedron]", "As": "6 Y at 2.82 Å", "S": "6 Y (4 at 2.81 and 2 at 2.82 Å)"}, "shortest_distances_of_other_pairs_Å": {"Y–Y": 3.96}, "lowest_mixture_of_other_formulas": [{"formula": "Y4AsS3", "space_group": "I4/mmm", "share_of_atoms": 0.8, "formation_energy_eV_per_atom": -2.172, "structure_is_by_analogy": true}, {"formula": "Y3As2S", "space_group": "Immm", "share_of_atoms": 0.2, "formation_energy_eV_per_atom": -2.009, "structure_is_from": "Alexandria"}], "energy_above_that_mixture_meV_per_atom": -1}, "notes_on_the_results": {"notes": ["Through its 2 As and 4 S, each Y shares edges with 12 Y, and corners with 6 Y (Y–S/As–Y 179 to 180°).", "The relaxed crystal is itself among the listed phases, one from Alexandria.", "No lower state came from starting with parallel spins."]}, "run_times": {"relaxation_and_ground_state": ["The learned potential PET-MAD, first guess at the structure, which DFT may not use (6 atoms): 11 s on 4 vCPUs (AMD EPYC).", "r²SCAN single point, 5 runs (6 atoms): from 8 s (243 k-points, light settings) to 12 s (648 k-points) on 4 vCPUs (AMD EPYC), summing to 50 s.", "r²SCAN relaxation (6 atoms, 320 k-points, 4 steps): 17 s on 4 vCPUs (AMD EPYC).", "r²SCAN relaxation (6 atoms, 648 k-points, 4 steps): 7 s on 16 vCPUs (Intel Xeon).", "r²SCAN single point with band energies (6 atoms, 320 k-points, bands at 249 k-points): 11 s on 16 vCPUs (AMD EPYC).", "Together these used 10 vCPU-minutes."]}}